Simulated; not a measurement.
{"formula": "MnGaRuO6", "space_group": "P4_2nm", "property": "Mössbauer parameters", "of": {"nucleus": "99Ru"}, "method": {"name": "r²SCAN", "program": "dft", "known_error": "In our tests its isomer shifts missed 11 measured ones by 0.06 mm/s on average, of a range of 1.9."}, "notes": ["The parameters are for atoms at rest. Velocities are for the γ ray of 89.4 keV. They are calculated without the U, on the structure and in the magnetic order that r²SCAN+U gave. The coupling is eQVzz, for the excited level's tabulated quadrupole moment Q of +231 mb (Stone, IAEA, INDC(NDS)-0833, 2021).", "The hyperfine field rests on the calculated magnetic order, leaves out its orbital and dipolar parts, which can be as large, and isn't given as a value. In our tests on two oxides, with parallel spins, it was 0.9 and 2.9 times the measured one.", "The isomer shift is against Ru metal, from the density at the nucleus by a straight line that is fitted to the measured shifts of 11 sites. Four of those are complex ions, which we calculated in salts of our own choice. We haven't compared this nucleus's calculated couplings with measured ones.", "The gradients are those of the magnetic state, whose order, uneven filling of the orbitals or slight distortion can give a site a gradient or an asymmetry that the structure's symmetry forbids.", "The gradient at Ru depends on how its open d shell is filled, which spin–orbit coupling, left out here, can change. In our tests on four salts of Fe with nearly degenerate d orbitals, the splittings were mostly 1.6 to 3 times too large.", "The remaining notes are on the crystal's structure and ground state.", "r²SCAN+U can choose the wrong magnetic order, or give one to a crystal that really has none."], "caution": "The crystal's structure or ground state is in some doubt; see the notes after the results.", "values": {"sites": {"Ru": {"isomer_shift_mm_per_s": 0.06, "quadrupole_coupling_mm_per_s": 0.33, "Vzz_1e21_V_per_m2": 4.2, "asymmetry": 0.14, "Vzz_axis": "at right angles to c", "contact_hyperfine_field_T": null}}}, "structure": {"cell": {"a": 4.499, "c": 8.863}, "sites": [["Mn", "2a", 0, 0, 0], ["Ga", "2a", 0, 0, 0.3307], ["Ru", "2a", 0, 0, 0.664], ["O", "4c", 0.1902, 0.1902, 0.8351], ["O", "4c", 0.1928, 0.1928, 0.1614], ["O", "4c", 0.2003, 0.2003, 0.5001]], "relaxed_in": "r²SCAN+U (U = 1.7 eV on Mn)", "starting_structure": "a calculated one from the Alexandria database"}, "ground_state": {"method": "r²SCAN+U", "program": "dft", "energy_above_hull_meV_per_atom": 9, "magnetic_order": "ferrimagnetic"}, "notes_on_the_results": {"notes": ["At Ru the calculation gives a contact hyperfine field of size 51.3 T.", "By Löwdin's projections, Ru's d orbitals hold 5.91 electrons, and dxy + dx²−y² − (dxz + dyz)/2 − dz² is +0.03, with z along the axis of Vzz. These counts move charge from anions to cations, so they compare only between sites with like neighbours, and to about 0.03 electron. A positive imbalance makes Vzz more positive, but uneven p orbitals, which aren't counted, often outweigh it.", "The remaining notes are on the crystal's structure and ground state.", "The electrons with a U may settle in several states, and this is the lowest that a search found in this cell.", "The crystal comes out as a metal with its U, which suits insulators: a U favours moments, and an order of charges or orbitals that would open a gap can be missed.", "The ground state leaves out spin–orbit coupling, which is strong on Ru, and can change or remove the moments, and with them the order and any gap."]}, "run_times": {"this_property": ["r²SCAN single point (18 atoms, 75 k-points, spin-polarised): 42 s on 4 vCPUs (AMD EPYC).", "r²SCAN single point, 2 runs (18 atoms, 486 k-points, spin-polarised): 54 to 67 s each on 16 vCPUs (AMD EPYC).", "r²SCAN single point with electric field gradients, 2 runs (18 atoms, spin-polarised): 53 s (486 k-points) and 82 s (980 k-points) on 16 vCPUs (AMD EPYC).", "Together these used 71 vCPU-minutes."]}}